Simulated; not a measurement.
{"formula": "MgFeIr6", "space_group": "P4/mmm", "property": "magnetic moments under pressure", "method": {"name": "r²SCAN, from cells of slightly less and more volume with the shape and atoms relaxed, at 0 K", "program": "dft", "known_error": "In our tests of r²SCAN on three strongly magnetic metals, the net moment's fall with pressure was within 12% of the measured one in two of them, but three times too small in YFe₂, and in 29 crystals whose d ln m/d ln V was 1 or more, another meta-GGA found no magnetic order in half, and typically differed by a factor of two in the rest."}, "notes": ["The values leave out spin–orbit coupling.", "The remaining notes are on the crystal's structure and ground state.", "r²SCAN puts the magnetic metals Cr, Fe and Co too low in energy beside many of their compounds, so one that has been made can seem unstable, most of all where that element is among its competing phases.", "r²SCAN can give a metal moments that are too large, or that the real one lacks, and can choose the wrong order."], "values": {"log_moment_slope_with_log_volume": 0.76, "hydrostatic_bulk_modulus_GPa": 279}, "structure": {"cell": {"a": 3.835, "c": 7.681}, "sites": [["Mg", "1a", 0, 0, 0], ["Fe", "1b", 0, 0, 0.5], ["Ir", "1c", 0.5, 0.5, 0], ["Ir", "1d", 0.5, 0.5, 0.5], ["Ir", "4i", 0, 0.5, 0.2571]], "relaxed_in": "r²SCAN", "starting_structure": "a calculated one from the Alexandria database"}, "ground_state": {"method": "r²SCAN", "program": "dft", "energy_above_hull_meV_per_atom": 82, "magnetic_order": "antiferromagnetic"}, "notes_on_the_results": {"notes": ["With 2% less and more volume (steps of 0.02 in ln V), and the shape and atoms relaxed, in the same magnetic order, the pressure changes by +5.85 and −5.30 GPa, which is a bulk modulus of 279 GPa. Each 1% of volume changes a by 0.33% and c by 0.33%.", "The integral of the spin density's size, which is 0.50 μB per atom, changes by −1.58% when squeezed and by +1.48% when stretched, so d ln m/d ln V is 0.76."]}, "run_times": {"this_property": ["r²SCAN relaxation in a fixed cell, 6 runs (16 atoms, 400 k-points, spin-polarised): from 52 s to 3.0 min (both of those: 3 steps) on 16 vCPUs (Intel Xeon), summing to 9.1 min."]}}